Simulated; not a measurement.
{"formula": "SrZnF5", "space_group": "C2/c", "property": "infrared spectrum", "method": {"name": "PBEsol, from the harmonic vibrations at Γ and the Born charges", "program": "dft", "known_error": "In our tests of r²SCAN on 200 measured infrared and Raman lines of 41 crystals, half of the frequencies were within 1.6% and nine in ten within 7%, soft ones worst, but no intensity was compared with a measurement; none of those tests was on a magnet or was in PBEsol."}, "notes": ["By symmetry, the optical modes are 8Ag + 10Bg, seen in Raman spectra alone; and 10Au + 11Bu, seen in infrared spectra alone.", "Only a few kinds of bond are examined in naming a mode's motion, so it may also stretch others.", "The magnetic order has less symmetry than the atoms, and the modes are averaged over its domains, so any splitting that it causes is left out.", "The lines are at their harmonic, transverse frequencies. Stability away from Γ wasn't calculated. Intensities are areas, averaged over directions and for a mole of the formula as it's written. A relative one has the largest as 100, and is null where symmetry forbids the line. Brackets give the direction of the field that is absorbed. Only the main shares of the kinetic energy are given.", "The remaining notes are on the crystal's structure and ground state.", "r²SCAN can choose the wrong magnetic order, or give one to a crystal that really has none."], "caution": "Some of these results are doubtful; see the notes after them.", "values": {"infrared_active_lines": 21, "strongest_line_cm-1": null}, "structure": {"cell": {"a": 9.33, "b": 6.565, "c": 8.013, "beta": 115.43}, "sites": [["Sr", "4e", 0, 0.4487, 0.25], ["Zn", "4a", 0, 0, 0], ["F", "4e", 0, 0.069, 0.25], ["F", "8f", 0.008, 0.291, 0.9721], ["F", "8f", 0.2166, 0.013, 0.6098]], "relaxed_in": "r²SCAN", "starting_structure": "a calculated one from the Alexandria database"}, "ground_state": {"method": "r²SCAN", "program": "dft", "energy_above_hull_meV_per_atom": 59, "magnetic_order": "antiferromagnetic"}, "notes_on_the_results": {"notes": ["In r²SCAN the gap is under 0.3 eV, so the crystal was relaxed again in PBEsol. These results are for that crystal, and the structure that is given is the one from which it began. The new cell is 0.4% smaller, and its gap on the k-mesh is 0.06 eV. In PBEsol the gap is only 0.05 eV, under our limit of 0.1 eV, below which the response to a field may not be converged. So the spectrum's numbers are only as calculated, and none but the number of lines counts as a value.", "The Born charges, as means over directions and each element's atoms, are 2.99 for Sr, 2.05 for Zn and −1.01 for F. A line's dipole needn't follow from the mean Born charges, since their principal values run from 1.43 to 2.85 for Zn and from −1.97 to −0.17 for F.", "The lowest frequency is too near zero to tell whether the crystal would distort, since for such a vibration a real one under 20 cm⁻¹ can't be told from an imaginary one.", "The remaining notes are on the crystal's structure and ground state.", "In r²SCAN, a gap as narrow as this crystal's is often half the real one, or less."]}, "run_times": {"this_property": ["PBEsol single point, 2 runs (28 atoms, spin-polarised): 10 s (24 k-points) and 1.8 min (216 k-points) on 16 vCPUs (Intel Xeon).", "PBEsol relaxation (28 atoms, 105 k-points, spin-polarised, 5 steps): 37 s on 16 vCPUs (Intel Xeon).", "PBEsol single point with band energies, 2 runs (28 atoms, 216 k-points, spin-polarised): 1.7 min (bands at 31 k-points) and 2.5 min (bands at 306 k-points) on 16 vCPUs (Intel Xeon).", "PBEsol DFPT Γ-point phonons, permittivity and Born charges with their ground state (28 atoms, 105 k-points, 192-point k-mesh for the field's response in a reduced basis, spin-polarised): 2.5 h on 32 vCPUs (Intel Xeon).", "Together these used 83 vCPU-hours."]}}